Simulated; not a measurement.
{"formula": "LaSnO", "space_group": "P4/nmm", "property": "optical response and colour of a metal", "method": {"name": "r²SCAN", "program": "dft", "known_error": "In our tests on 21 metals, its reflectance near 633 nm missed the measured one by 4 percentage points in the median, but by 19 to 28 in copper, TiN and AuAl₂, and in an earlier test by 38 in VN."}, "notes": ["The spectrum is that of independent particles, without local fields or spin–orbit coupling. The free electrons' damping isn't calculated, but taken as 0.1 eV. The transitions between bands are smeared by 0.1 eV, and their lifetimes, which would smooth peaks and dips, are left out.", "r²SCAN misplaces the f levels of La, so the transitions from or to them are unreliable.", "The lowest plasmon is taken as the first energy at which ε₁ rises through zero with an ε₂ under 2, or under 5 if that zero is sharp. The strongest peak of energy loss can lie far higher. Over 8 eV ε₁ often grazes zero, so the plasmon can be many eV wide, and another zero could have counted. Its energy hasn't been tested against measurement."], "structure": {"origin_choice": 2, "cell": {"a": 4.091, "c": 8.41}, "sites": [["La", "2c", 0.25, 0.25, 0.1432], ["Sn", "2c", 0.25, 0.25, 0.5702], ["O", "2a", 0.75, 0.25, 0]], "relaxed_in": "r²SCAN", "starting_structure": "a calculated one from the Alexandria database"}, "values": {"unscreened_plasma_energy_of_free_electrons_eV": 4.43, "least_unscreened_plasma_energy_over_polarisations_eV": 1.21, "polarisation_of_plasmon_and_onset": "across c", "lowest_plasmon_eV": 13.22, "interband_onset_eV": 0.32, "reflectance_percent": {"450 nm": 54, "550 nm": 44, "633 nm": 50, "650 nm": 52}, "permittivity_at_633_nm": {"ε1": -0.33, "ε2": 7.5}, "dip_in_reflectance": {"wavelength_nm": 570, "reflectance_percent": 40}, "interband_ε2": {"0.5 eV": 5.6, "0.75 eV": 6.0, "1 eV": 4.9, "1.25 eV": 12, "1.5 eV": 23, "2 eV": 6.9, "3 eV": 9.8, "5 eV": 4.6}, "plasmonic_quality_−ε1/ε2_at_633_nm": 0.04, "colour_CIELAB": {"L*": 73, "a*": 2, "b*": -8, "C*": 8}, "sunlight_absorbed_by_an_opaque_piece_percent": 49, "daylight_through_a_10_nm_film_percent": 36, "width_of_hyperbolic_range_eV": 0.54, "absorption_of_a_small_sphere_in_water_um2_per_um3": {"400 to 700 nm": 17, "700 to 1350 nm": 4.5}, "mean_interband_ε2_from_800_to_2500_nm": 10}, "ground_state": {"method": "r²SCAN", "program": "dft", "energy_above_hull_meV_per_atom": 0, "magnetic_order": "none"}, "notes_on_the_results": {"notes": ["A reflectance is a flat surface's at normal incidence, and the colour is that of its mirror reflection in daylight. They and ε are means over polarisations. The film is free-standing, and the sunlight is AM1.5G. The sphere is far smaller than the wavelength, and a value for a range is a mean over photon energy. The dip is the lowest clear local minimum from 390 to 750 nm, and its place is only rough.", "The crystal is so anisotropic that the film is calculated from the whole tensor of ε, and not from its mean. The film's value is the daylight that passes through flat grains which are much wider than the wavelength, averaged over all their orientations, for unpolarised light that falls face on. A single crystal 10 nm thick would pass 29 to 45%, depending on its orientation. A film whose grains are far smaller than its thickness would pass 36%, by Bruggeman's effective medium. We haven't tested either model of the grains against a measured film, and grains of a size between them can give a value outside both.", "The free electrons' plasma energy is 4.43 eV (5.4 across c and 1.2 along c). The plasmon is given for light polarised across c, where the crystal conducts best. That polarisation's ε₁ first rises through zero at 1.10 eV, but with an ε₂ of 11 that is too damped to count as a plasmon. The lowest zero that is sharp, or has little loss, is the plasmon at 13.22 eV.", "Up to 8 eV, the mean ε₂ of the transitions between bands has 5 peaks, of which the lowest in energy and the most prominent are 7.0 at 0.6 eV, 23 at 1.5 eV, 12 at 2.4 eV and 9.7 at 4.2 eV. For light polarised across c, the ε₂ of the transitions between bands first reaches 1 at 0.32 eV. A clear window, in which it stays under 1 just above the plasmon, is looked for only where the plasmon lies under 5 eV.", "At 633 nm, by axis, ε is −6.7 + 10i across c and 12 + 1.5i along c. Depending on the polarisation, it reflects 60% across c and 31% along c, a contrast of 28 points by the unrounded values.", "Between 0.5 and 5 eV, a small sphere of it in water absorbs with its most prominent peak at 3.68 eV, where its cross-section for each volume is 74 μm² per μm³ and ε is −2.6 + 3.7i for the polarisation that absorbs most. The sphere's plasmon needs ε₁ near −3.5 and a small ε₂.", "From 0.43 eV to 0.97 eV the crystal is hyperbolic: ε₁ is negative for one polarisation and positive for another, and in both larger in size than ε₂. The loss matters least at 0.49 eV, where ε is −89 + 31i across c and 3.8 + 1.3i along c. Its lower end is set by the positive ε₁, and just beyond it ε is 1.7 + 2.0i along c. Its upper end is set by the negative ε₁, and just beyond it ε is −9.9 + 10i across c."]}, "run_times": {"this_property": ["r²SCAN single point with independent-particle optics (6 atoms, 432 k-points, 64 empty bands): 20 min on 4 vCPUs (Intel Xeon)."]}}